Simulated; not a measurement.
{"formula": "YMoN3", "space_group": "C2/c", "property": "quasiparticle band gap", "method": {"name": "G₀W₀ from r²SCAN, without phonons or spin–orbit coupling, but for the values that name the coupling", "program": "dft", "known_error": "In our tests on nine chalcogenides, nitrides and silicides of early transition metals, G₀W₀ from r²SCAN missed the measured gap by 0.15 eV on average, and was usually too wide."}, "notes": ["For the gap with spin–orbit coupling, each band edge is moved as the coupling moves it in r²SCAN.", "The DFT code gives the quasiparticle levels, and our own scripts extrapolate them in plane waves and k-points and interpolate them onto a denser mesh of k-points.", "Coordinates of k are in the reciprocal axes of the conventional cell."], "values": {"band_gap_eV": 3.09, "gap_type": "indirect", "valence_top_at": "Γ", "conduction_bottom_at": "near k = (0.16, 0, −0.39)", "least_direct_gap_eV": 3.28, "least_direct_gap_at": "near k = (0, 0.38, 0)", "numerical_error_eV": 0.06, "quasiparticle_weight_at_valence_top": 0.75, "quasiparticle_weight_at_conduction_bottom": 0.77, "gap_between_the_same_states_in_r²SCAN_eV": 2.32, "gap_between_the_same_states_with_bare_exchange_eV": 9.8, "band_gap_with_spin_orbit_eV": 3.08, "least_direct_gap_with_spin_orbit_eV": 3.27}, "structure": {"cell": {"a": 10.927, "b": 9.396, "c": 6.2, "beta": 110.74}, "sites": [["Y", "4e", 0, 0.0872, 0.25], ["Y", "4e", 0, 0.6981, 0.25], ["Mo", "8f", 0.2097, 0.4078, 0.2358], ["N", "8f", 0.1107, 0.1116, 0.6523], ["N", "8f", 0.1344, 0.2415, 0.1517], ["N", "8f", 0.1417, 0.4952, 0.4529]], "relaxed_in": "r²SCAN", "starting_structure": "a calculated one from the Materials Project"}, "ground_state": {"method": "r²SCAN", "program": "dft", "energy_above_hull_meV_per_atom": 0, "band_gap_eV": 2.32, "magnetic_order": "none"}, "notes_on_the_results": {"notes": ["On 24 k-points, with the screening and the empty bands cut off at 100 eV, G₀W₀'s gap is an unconverged 3.04 eV. Extrapolating the mesh, from 12 and 24 points, changes that by −0.03 eV. Extrapolating the basis, by runs with harder PAW files and cutoffs of up to 260 eV on a coarser mesh, and by a remainder that is fitted to higher cutoffs in small cells, changes it by +0.07 eV. An edge lies between the mesh's points, where the correction is interpolated. The numerical error is about ±0.06 eV, mostly from the basis.", "Spin–orbit coupling changes r²SCAN's gap by under 0.02 eV."]}, "run_times": {"this_property": ["G₀W₀@r²SCAN quasiparticle energies with their ground state, 3 runs (20 atoms): from 24 s (12 k-points, 756 bands, 100 eV screening cutoff) to 64 s (24 k-points, 756 bands, 100 eV screening cutoff) on 16 vCPUs, summing to 2.5 min.", "G₀W₀@r²SCAN quasiparticle energies with their ground state, 3 runs (20 atoms, 2 k-points): from 17 s (756 bands, 100 eV screening cutoff) to 57 s (1,513 bands, 165 eV screening cutoff) on 4 vCPUs (Intel Xeon), summing to 1.7 min.", "r²SCAN single point with band energies, 2 runs (20 atoms, 36 k-points): 7 s (bands at 9 k-points) and 14 s (bands at 2 k-points) on 4 vCPUs.", "r²SCAN+SOC single point with band energies (20 atoms, 36 k-points, with a search for the band edges over many further k-points): 3 s on one H100 GPU.", "Together these used 48 vCPU-minutes and 3 s of an H100."]}}